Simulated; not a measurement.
{"material": "amorphous Ta₀.₈Mg₀.₂O₁.₃₄N₀.₅₇ on GaN", "family": "amorphous insulators on GaN and silicon carbide", "design": {"channel": "GaN", "host": "Ta", "guest": "Mg", "share": 0.2, "nitrogen": 0.3}, "what": "one cell of amorphous Ta₀.₈Mg₀.₂O₁.₃₄N₀.₅₇", "formula": "Mg7Ta28N20O47", "method": "Quenched from the melt with the learned potential PET-MAD, which also gave the vibrations, and relaxed with its cell in r²SCAN (our DFT code). The gap with vibrations is from one snapshot, so its difference from the gap at rest is noisy. A gap is at Γ. It passes over one filled level for every 20 anions, and up to as many empty ones that are spread over fewer than ten atoms. The optical permittivity is from r²SCAN in VASP.", "check_against_measurements": {"summary": "Barriers for holes were compared with 18 photoemission values from three groups, mostly of simple oxides on GaN. A change of insulator within one group's values was 0.63 eV off, against 1.03 eV for predicting no change, but among the metal oxides alone it was hardly better than predicting no change. Barriers for electrons failed the same check (1.6 eV off, no better than no change), and oxynitrides, the interface's own dipole and the other properties are unchecked.", "properties": {"barrier for holes": {"bar": "missed, with an error in a change of 0.63 eV, where 0.5 was allowed and predicting no change gives 1.03", "least_change_taken_as_resolved": "0.65 eV"}}, "failed": {"barrier for electrons": "an error in a change of 1.63 eV, against a bar of 0.50 and 1.60 for predicting no change"}}, "known_limit": "Against 12 measured cases on GaN and SiC, ten of this method's conduction edges were within about 0.8 eV, as often high as low. MgO's was about 3 eV too low, and that of an oxide of Al and Ti 1.5 eV too high. So a change in the barrier for electrons between insulators was no better than predicting none.", "caveats": ["By our own rule, a cell is partly crystallised if its cations' strongest Bragg peak is over half a perfect crystal's. Glassy ones have 0.15 to 0.4 of it, and some lie between.", "The hybrid's gaps of these glasses can miss those of real films by about 2 eV either way. Silica's is 9.9 eV against a measured 8.9 (Afanas'ev and Stesmans, 2000), and MgO's barriers on GaN are 2.3 eV for holes and 0.1 for electrons, against a measured 1.2 and 2.8 (Supardan and colleagues, 2019)."], "quench_ps": 14.4, "partly_crystallised": false, "density_g_cm3": 7.208, "optical_permittivity_zz": 4.739, "gap_ev": {"r2scan": 3.1, "hse06": 3.905, "dielectric_dependent_pbe0": 4.351, "dielectric_dependent_pbe0_with_vibrations": 4.125}, "cations": {"Mg": {"anions_around": 4.714, "median_bond_angstrom": 2.027}, "Ta": {"anions_around": 5.536, "median_bond_angstrom": 1.982}}, "largest_force_left_ev_angstrom": 0.026, "structure_from_learned_potential": {"lattice_angstrom": [[11.332, 0.0, 0.0], [0.0, 11.332, 0.0], [0.0, 0.0, 11.332]], "sites_fractional": [["O", 0.1717, 0.5095, 0.2134], ["N", 0.6007, 0.5296, 0.6794], ["O", 0.873, 0.3601, 0.4985], ["O", 0.5642, 0.6951, 0.4541], ["Ta", 0.6951, 0.3216, 0.519], ["Ta", 0.0801, 0.4469, 0.8961], ["N", 0.0674, 0.0546, 0.693], ["Ta", 0.0511, 0.1281, 0.3198], ["O", 0.6716, 0.0345, 0.7369], ["N", 0.3007, 0.2203, 0.0414], ["Ta", 0.2114, 0.0762, 0.0319], ["O", 0.3009, 0.9369, 0.9861], ["Ta", 0.9063, 0.4185, 0.6871], ["O", 0.6277, 0.5823, 0.2162], ["N", 0.2907, 0.3106, 0.2426], ["Ta", 0.164, 0.8113, 0.4144], ["Ta", 0.7368, 0.1752, 0.7927], ["Ta", 0.7531, 0.0983, 0.2698], ["N", 0.9022, 0.0657, 0.3297], ["Ta", 0.614, 0.9135, 0.13], ["O", 0.922, 0.4977, 0.8388], ["Ta", 0.9169, 0.9169, 0.0297], ["O", 0.1445, 0.9989, 0.3821], ["Mg", 0.8724, 0.6798, 0.8238], ["O", 0.0158, 0.5048, 0.5689], ["O", 0.1982, 0.8952, 0.5723], ["O", 0.7789, 0.2377, 0.1836], ["O", 0.1927, 0.4331, 0.4554], ["N", 0.0289, 0.3159, 0.7394], ["N", 0.6509, 0.7655, 0.706], ["Ta", 0.3352, 0.7467, 0.2201], ["N", 0.771, 0.306, 0.684], ["N", 0.1593, 0.7412, 0.2572], ["Mg", 0.6599, 0.2918, 0.0708], ["N", 0.0239, 0.3203, 0.2814], ["O", 0.6091, 0.9403, 0.9591], ["O", 0.8695, 0.8423, 0.898], ["N", 0.5468, 0.2763, 0.5963], ["O", 0.1072, 0.15, 0.1588], ["N", 0.4784, 0.494, 0.8786], ["Ta", 0.296, 0.4524, 0.3245], ["Ta", 0.1522, 0.331, 0.1259], ["Ta", 0.5435, 0.5608, 0.3527], ["Mg", 0.1005, 0.8723, 0.7194], ["N", 0.4785, 0.7566, 0.8706], ["O", 0.4537, 0.4215, 0.3888], ["O", 0.651, 0.2355, 0.9105], ["Ta", 0.4646, 0.1415, 0.5108], ["O", 0.9955, 0.8151, 0.4488], ["Ta", 0.0659, 0.634, 0.1297], ["Ta", 0.5743, 0.902, 0.8013], ["O", 0.9768, 0.7539, 0.6913], ["O", 0.8305, 0.5847, 0.66], ["O", 0.3383, 0.8272, 0.3787], ["O", 0.0001, 0.8026, 0.1074], ["O", 0.0219, 0.447, 0.079], ["N", 0.3998, 0.2844, 0.8171], ["O", 0.1727, 0.5043, 0.7796], ["Ta", 0.391, 0.3673, 0.9604], ["Mg", 0.5164, 0.8728, 0.3906], ["O", 0.6937, 0.1965, 0.4117], ["O", 0.4926, 0.3245, 0.0925], ["O", 0.0439, 0.016, 0.9823], ["Mg", 0.3516, 0.1211, 0.771], ["N", 0.4751, 0.8389, 0.1795], ["O", 0.1475, 0.671, 0.5119], ["O", 0.6539, 0.9576, 0.2988], ["O", 0.3149, 0.0459, 0.1753], ["Mg", 0.1994, 0.5328, 0.6125], ["Ta", 0.5838, 0.6241, 0.8337], ["O", 0.9027, 0.6092, 0.1722], ["O", 0.5655, 0.1037, 0.1467], ["O", 0.2094, 0.1027, 0.8606], ["O", 0.8102, 0.6896, 0.4743], ["O", 0.667, 0.4739, 0.4512], ["O", 0.3602, 0.4759, 0.6236], ["Ta", 0.046, 0.1691, 0.8291], ["O", 0.7182, 0.7817, 0.1222], ["N", 0.0828, 0.2736, 0.9648], ["Ta", 0.9627, 0.6818, 0.5462], ["N", 0.0798, 0.2009, 0.4783], ["Ta", 0.7492, 0.6088, 0.0973], ["O", 0.7517, 0.4421, 0.0846], ["O", 0.5246, 0.9934, 0.5133], ["O", 0.0699, 0.6227, 0.9666], ["O", 0.4362, 0.9734, 0.7674], ["N", 0.3913, 0.5997, 0.2775], ["Ta", 0.1666, 0.0626, 0.5603], ["Ta", 0.472, 0.4066, 0.7096], ["Ta", 0.0358, 0.3562, 0.4445], ["Ta", 0.6816, 0.6514, 0.5884], ["O", 0.2391, 0.4383, 0.0018], ["Mg", 0.8873, 0.3728, 0.1641], ["O", 0.795, 0.0035, 0.1163], ["O", 0.8795, 0.1339, 0.8614], ["N", 0.3172, 0.1319, 0.5918], ["O", 0.439, 0.1687, 0.3513], ["O", 0.2113, 0.7807, 0.8084], ["Ta", 0.4134, 0.1783, 0.1814], ["O", 0.2813, 0.6973, 0.0586], ["Ta", 0.32, 0.788, 0.923], ["N", 0.7209, 0.6285, 0.931]]}, "structure_after_r2scan": {"lattice_angstrom": [[11.596, 0.048, 0.143], [0.048, 10.988, 0.01], [0.143, 0.01, 11.336]], "sites_fractional": [["O", 0.164, 0.5123, 0.226], ["N", 0.6027, 0.5272, 0.6729], ["O", 0.8713, 0.369, 0.5079], ["O", 0.5674, 0.6941, 0.4474], ["Ta", 0.6954, 0.3209, 0.5293], ["Ta", 0.0796, 0.4479, 0.8986], ["N", 0.0733, 0.0551, 0.6995], ["Ta", 0.0469, 0.1281, 0.321], ["O", 0.6924, 0.0319, 0.7325], ["N", 0.3052, 0.217, 0.0375], ["Ta", 0.2161, 0.0705, 0.0343], ["O", 0.2962, 0.9214, 0.9833], ["Ta", 0.9029, 0.4222, 0.694], ["O", 0.6205, 0.5682, 0.2067], ["N", 0.2884, 0.3108, 0.2401], ["Ta", 0.167, 0.8133, 0.4054], ["Ta", 0.7504, 0.1704, 0.8015], ["Ta", 0.7581, 0.0957, 0.2805], ["N", 0.906, 0.053, 0.3244], ["Ta", 0.6159, 0.9171, 0.1269], ["O", 0.9313, 0.5142, 0.8425], ["Ta", 0.9139, 0.9233, 0.0332], ["O", 0.1478, 0.0027, 0.3821], ["Mg", 0.8607, 0.6882, 0.8156], ["O", 0.0173, 0.506, 0.5776], ["O", 0.1964, 0.8934, 0.5691], ["O", 0.7698, 0.2435, 0.1989], ["O", 0.1901, 0.4222, 0.4626], ["N", 0.019, 0.3156, 0.7563], ["N", 0.6533, 0.7708, 0.6957], ["Ta", 0.3399, 0.7474, 0.2093], ["N", 0.7698, 0.3089, 0.693], ["N", 0.1633, 0.7511, 0.2425], ["Mg", 0.6556, 0.2825, 0.0752], ["N", 0.018, 0.3193, 0.2851], ["O", 0.612, 0.9401, 0.9556], ["O", 0.8757, 0.8434, 0.9023], ["N", 0.5437, 0.2768, 0.5951], ["O", 0.1164, 0.147, 0.1648], ["N", 0.4717, 0.5044, 0.8739], ["Ta", 0.2915, 0.4521, 0.3299], ["Ta", 0.1515, 0.3322, 0.1293], ["Ta", 0.5395, 0.5546, 0.3491], ["Mg", 0.1079, 0.8657, 0.7209], ["N", 0.4791, 0.7666, 0.8522], ["O", 0.4454, 0.4171, 0.3909], ["O", 0.6537, 0.2241, 0.9143], ["Ta", 0.4594, 0.1448, 0.5075], ["O", 0.9995, 0.8195, 0.4441], ["Ta", 0.0558, 0.6366, 0.1383], ["Ta", 0.5778, 0.9124, 0.7966], ["O", 0.977, 0.7594, 0.6879], ["O", 0.8268, 0.5875, 0.6641], ["O", 0.334, 0.8299, 0.3725], ["O", 0.9822, 0.8052, 0.1216], ["O", 0.0235, 0.4505, 0.0843], ["N", 0.3961, 0.2924, 0.8151], ["O", 0.1766, 0.4981, 0.7824], ["Ta", 0.3881, 0.3734, 0.9611], ["Mg", 0.5105, 0.8724, 0.3829], ["O", 0.7045, 0.188, 0.4279], ["O", 0.49, 0.3293, 0.0897], ["O", 0.0494, 0.0143, 0.9897], ["Mg", 0.3427, 0.1308, 0.7654], ["N", 0.483, 0.8375, 0.184], ["O", 0.1456, 0.6666, 0.5002], ["O", 0.6521, 0.9604, 0.2979], ["O", 0.3186, 0.0375, 0.1729], ["Mg", 0.1978, 0.5325, 0.6142], ["Ta", 0.5838, 0.626, 0.8253], ["O", 0.8901, 0.6003, 0.1713], ["O", 0.5618, 0.1051, 0.1379], ["O", 0.2101, 0.0996, 0.8642], ["O", 0.8169, 0.6837, 0.4717], ["O", 0.6631, 0.4668, 0.4427], ["O", 0.36, 0.4858, 0.6207], ["Ta", 0.046, 0.1611, 0.8405], ["O", 0.7187, 0.7809, 0.121], ["N", 0.0854, 0.2728, 0.9729], ["Ta", 0.965, 0.6858, 0.5434], ["N", 0.0658, 0.198, 0.4836], ["Ta", 0.743, 0.6027, 0.092], ["O", 0.7559, 0.4327, 0.0679], ["O", 0.5156, 0.9915, 0.512], ["O", 0.0872, 0.6326, 0.9809], ["O", 0.4531, 0.0019, 0.7631], ["N", 0.3884, 0.6005, 0.2823], ["Ta", 0.1654, 0.065, 0.5598], ["Ta", 0.4678, 0.4113, 0.7049], ["Ta", 0.0311, 0.3594, 0.4485], ["Ta", 0.6828, 0.6535, 0.5793], ["O", 0.2373, 0.4407, 0.0063], ["Mg", 0.8834, 0.378, 0.1671], ["O", 0.7898, 0.0106, 0.1163], ["O", 0.8841, 0.1206, 0.8797], ["N", 0.3105, 0.141, 0.5858], ["O", 0.4406, 0.1676, 0.3463], ["O", 0.2189, 0.7643, 0.7972], ["Ta", 0.4122, 0.1771, 0.1766], ["O", 0.3163, 0.6793, 0.0533], ["Ta", 0.3236, 0.7725, 0.9127], ["N", 0.7126, 0.632, 0.9256]]}, "run_times": ["r²SCAN and HSE06 on the channel's crystal in our DFT code (4 atoms): 11 s on 16 vCPUs (Intel Xeon).", "melt, quench and vibrations of the glass with PET-MAD, 6 runs (102 atoms): 1,471 to 2,422 s each on 4 vCPUs (AMD EPYC, Intel Xeon).", "r²SCAN relaxation of the glass in our DFT code, 6 runs (102 atoms): 153 to 672 s each on 16 vCPUs (AMD EPYC, Intel Xeon).", "levels of the glass in our DFT code, once with HSE06 and twice with dielectric-dependent PBE0, 6 runs (102 atoms): 241 to 508 s each on 16 vCPUs (AMD EPYC, Intel Xeon).", "melt and quench of the insulator on the channel with PET-MAD, 10 runs (286 atoms): 893 to 1,789 s each on 16 vCPUs (AMD EPYC, Intel Xeon).", "r²SCAN relaxation of the stack in our DFT code, 10 runs (376 atoms): 402 to 567 s each on 16 vCPUs (AMD EPYC, Intel Xeon)."]}